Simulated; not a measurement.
{"formula": "Sc2FeGeSi", "space_group": "C2/m", "property": "band gap", "method": {"name": "HSE06, without phonons or spin–orbit coupling", "program": "dft", "known_error": "In our tests HSE06 closed several narrow gaps, of up to 0.3 eV, and an optical one of 0.75 eV. A zero can also be false where the real crystal has a lower symmetry."}, "notes": ["The remaining notes are on the crystal's structure and ground state.", "r²SCAN puts the magnetic metals Cr, Fe and Co too low in energy beside many of their compounds, so one that has been made can seem unstable, most of all where that element is among its competing phases.", "r²SCAN can give a metal moments that are too large, or that the real one lacks, and can choose the wrong order."], "caution": "The crystal's structure or ground state is in some doubt; see the notes after the results.", "structure": {"cell": {"a": 10.036, "b": 4.038, "c": 9.537, "beta": 117.83}, "sites": [["Sc", "4i", 0.0039, 0, 0.3258], ["Sc", "4i", 0.184, 0, 0.1021], ["Fe", "4i", 0.2803, 0, 0.6414], ["Ge", "4i", 0.3536, 0, 0.4297], ["Si", "4i", 0.4874, 0, 0.1198]], "relaxed_in": "r²SCAN", "starting_structure": "a calculated one from the Open Quantum Materials Database"}, "values": {"band_gap_eV": 0.0}, "ground_state": {"method": "r²SCAN", "program": "dft", "energy_above_hull_meV_per_atom": 79, "band_gap_eV": 0.0, "magnetic_order": "antiferromagnetic"}, "notes_on_the_results": {"notes": ["The remaining notes are on the crystal's structure and ground state.", "In its magnetic order, a distortion shifts atoms by up to 0.04 Å, which is averaged out in the structure that is given."]}, "run_times": {"this_property": ["HSE06 single point with band energies (20 atoms, 56 k-points, bands at 13 k-points, spin-polarised): 3.5 min on 32 vCPUs (Intel Xeon).", "HSE06 single point (20 atoms, 56 k-points, spin-polarised): 91 s on 32 vCPUs (Intel Xeon).", "Together these used 2.6 vCPU-hours."]}}